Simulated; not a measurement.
{"formula": "VSb2O5", "space_group": "Pnma", "property": "dielectric response", "method": {"name": "r²SCAN+U (U = 1 eV on V) finite displacements for the vibrations and the Born charges, by forces and Berry phases, and PBEsol+U (U = 2.4 eV on V) perturbation theory for the electronic permittivity, at 0 K, in its magnetic order and averaged over that order's domains", "program": "dft", "known_error": "In our tests on magnetic insulators, nearly all with a U, PBEsol's electronic permittivity on its own structures was typically 17% above the measured one (17 crystals, whose mean errors ran from 5 to 40%), and in CrN, where it stood in as it does here, both permittivities were about 35% above those of one measured film."}, "notes": ["The indices and the reflectance, at normal incidence, hold well below the gap and above the vibrations, and the polarisability is by Clausius and Mossotti's relation. A single permittivity is a mean over directions, and the single index and the reflectance follow from the mean electronic permittivity. The principal indices are listed lowest first, and the birefringence is their spread.", "Tensors have x along a and y in the plane of a and b, and a Born tensor is that of the atom at its site's listed position, with a row for each direction of the field. An element's sites are numbered in the structure's order.", "The listed frequencies are harmonic, at Γ and transverse, with each degenerate set given once. Stability away from Γ wasn't calculated.", "The values leave out spin–orbit coupling.", "The remaining notes are on the crystal's structure and ground state.", "r²SCAN+U can choose the wrong magnetic order, or give one to a crystal that really has none.", "A U can give moments to a compound with one d electron that really has none, as it does the metal SrVO₃, and VO₂, whose ions really pair."], "caution": "Some of these results are doubtful; see the notes after them.", "structure": {"cell": {"a": 5.511, "b": 17.935, "c": 4.875}, "sites": [["V", "4c", 0.1723, 0.25, 0.1208], ["Sb", "8d", 0.1777, 0.5891, 0.9678], ["O", "4c", 0.1586, 0.25, 0.7936], ["O", "8d", 0.0763, 0.6787, 0.7426], ["O", "8d", 0.1342, 0.0439, 0.1604]], "relaxed_in": "r²SCAN+U (U = 1 eV on V)", "starting_structure": "a measured one from the Crystallography Open Database"}, "values": {"static_permittivity": 11.1, "electronic_permittivity": 4.95, "ionic_permittivity": 6.18, "refractive_index": 2.23, "principal_refractive_indices": [2.133, 2.271, 2.271], "birefringence": 0.138, "reflectance_below_the_gap": 0.144, "electronic_polarisability_Å3_per_formula_unit": 16.4, "static_permittivity_tensor": [[11.1, 0, 0], [0, 14.9, 0], [0, 0, 7.39]], "electronic_permittivity_tensor": [[5.16, 0, 0], [0, 5.16, 0], [0, 0, 4.55]], "born_charges_e": [{"site": "V", "mean": 3.35, "tensor": [[3.48, 0, 0.17], [0, 3.22, 0], [0.41, 0, 3.35]]}, {"site": "Sb", "mean": 3.62, "tensor": [[3.56, -0.09, -0.42], [-0.08, 4.22, -0.69], [-0.09, -0.36, 3.07]]}, {"site": "O1", "mean": -1.42, "tensor": [[-0.69, 0, -0.08], [0, -0.89, 0], [-0.02, 0, -2.68]]}, {"site": "O2", "mean": -2.26, "tensor": [[-2.28, 0.08, 0.14], [0.26, -3.17, 0.74], [0.21, 0.5, -1.32]]}, {"site": "O3", "mean": -2.32, "tensor": [[-2.68, 0.02, -1.63], [0.2, -2.21, -0.59], [-0.72, -0.65, -2.08]]}], "infrared_active_frequencies_cm-1": [45, 58, 84, 102, 139, 141, 154, 158, 185, 193, 196, 217, 241, 256, 260, 286, 360, 367, 397, 423, 429, 444, 464, 512, 542, 549, 552, 585, 610, 654, 671, 703, 986, 1015], "permittivity_that_each_adds": [0.21, 0.07, 0.69, 0.01, 0.16, 1.3, 0.08, 0.0, 0.02, 0.03, 0.23, 0.01, 0.0, 0.01, 0.06, 0.0, 0.07, 0.01, 0.2, 1.09, 0.27, 0.09, 0.03, 0.57, 0.23, 0.0, 0.29, 0.03, 0.02, 0.18, 0.13, 0.0, 0.09, 0.0], "other_optical_frequencies_cm-1": [28, 29, 51, 55, 63, 66, 88, 95, 106, 111, 127, 127, 137, 140, 146, 151, 168, 172, 176, 178, 181, 192, 219, 229, 243, 255, 265, 276, 287, 315, 321, 336, 342, 349, 358, 387, 419, 433, 460, 461, 472, 475, 483, 521, 534, 535, 541, 544, 594, 594, 596, 611, 661, 687, 690, 703, 723, 985, 1015], "highest_polar_longitudinal_frequency_cm-1": 1019}, "ground_state": {"method": "r²SCAN+U", "program": "dft", "energy_above_hull_meV_per_atom": 15, "magnetic_order": "antiferromagnetic"}, "notes_on_the_results": {"notes": ["Perturbation theory here doesn't take r²SCAN with spin, so the electronic permittivity is PBEsol+U's, on the same structure. HSE06 gave no electronic permittivity. One of its runs stopped before its end. So PBEsol stood in for HSE06, with a U of 2.4 eV on V. In our tests PBEsol+U's value was 8 to 34% above HSE06's in seven magnets, and 81% in one with a narrow gap, so it doesn't compare well with another crystal's in HSE06.", "Of the 6.18 that the ions add to the mean permittivity, 1.30 comes from the vibration at 141 cm⁻¹ (kinetic energy 57% O and 38% Sb), 1.09 from that at 423 cm⁻¹ (77% O, 12% Sb and 11% V) and 0.69 from that at 84 cm⁻¹ (36% O, 33% Sb and 31% V). The lowest vibration that adds 0.1 or more is at 45 cm⁻¹ (90% Sb), and adds 0.21. The polar vibrations' mean frequency, weighted by what each adds and taken over inverse squares, is 138 cm⁻¹.", "The lowest optical vibration's kinetic energy is 76% Sb and 23% O, and the highest one's 75% O and 25% V.", "The structure's symmetry forbids piezoelectricity.", "For comparison, the crystal was relaxed again and calculated wholly in PBEsol, with a U of 2.4 eV on V. Its volume there is 3.7% smaller. Its gap on the k-mesh is then 2.03 eV. That gives a mean electronic permittivity of 5.27 and a static one of 14.0, with the lowest vibration at 21 cm⁻¹. That relaxation, and any run in PBEsol with phonons or Berry phases, count in this record's times, but not in its values."]}, "run_times": {"this_property": ["r²SCAN+U finite-difference Γ-point phonons with their ground state (64 atoms, 18 k-points, spin-polarised): 5.2 h on 16 vCPUs (AMD EPYC).", "r²SCAN+U single point with Berry-phase polarisation, 49 runs (64 atoms, 54 k-points, spin-polarised): 10 to 24 min each on 32 vCPUs (AMD EPYC), summing to 15 h.", "HSE06 single point, unfinished (64 atoms, 12 k-points, spin-polarised): 5.0 h on 16 vCPUs (AMD EPYC).", "PBEsol+U single point, 4 runs (64 atoms, spin-polarised): from 16 s (12 k-points) to 54 s (48 k-points) on 16 vCPUs (AMD EPYC), summing to 2.2 min.", "PBEsol+U search for the lowest filling of the orbitals (64 atoms, 9 k-points, spin-polarised, light settings): 15 s on 16 vCPUs (AMD EPYC).", "PBEsol+U single point with band energies, 4 runs (64 atoms, 48 k-points, spin-polarised): from 73 s (bands at 30 k-points) to 1.7 min (bands at 35 k-points) on 16 vCPUs (AMD EPYC), summing to 6.1 min.", "PBEsol+U single point with band energies, 2 runs (64 atoms, 48 k-points, spin-polarised): 55 s (bands at 15 k-points) and 1.7 min (bands at 55 k-points) on 16 vCPUs (AMD EPYC).", "PBEsol+U DFPT permittivity and Born charges with their ground state (64 atoms, 18 k-points, further k-points of its own for the field's response, spin-polarised): 4.9 min on 16 vCPUs (AMD EPYC).", "PBEsol+U relaxation (64 atoms, 12 k-points, spin-polarised, 10 steps): 48 s on 16 vCPUs (AMD EPYC).", "PBEsol+U DFPT Γ-point phonons, permittivity and Born charges with their ground state (64 atoms, 18 k-points, 32-point k-mesh for the field's response in a reduced basis, spin-polarised): 4.0 h on 32 vCPUs (AMD EPYC).", "Together these used 785 vCPU-hours."]}}